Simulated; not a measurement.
{"formula": "C8H6EuNO8", "space_group": "P-1", "property": "electric field gradients and quadrupole couplings", "method": {"name": "r²SCAN+rVV10", "program": "dft", "known_error": "In our tests on 74 crystals, none a known magnet or with a U, 83 quadrupole couplings lay typically 10% from the measured ones, but small ones can be far off, and in four salts with nearly degenerate d orbitals Fe's Mössbauer splittings were mostly 1.6 to 3 times too large."}, "notes": ["The gradients are for atoms at rest. Vzz is the tensor's principal value of largest size. A coupling is the size of eQVzz/h, for the isotope's tabulated quadrupole moment Q (Stone, IAEA, INDC(NDS)-0833, 2021). A site's number counts its element's sites in the structure's order.", "Spin–orbit coupling is left out, which can move the gradients at and beside Eu. In our tests it moved some heavy elements' by next to nothing, and Bi's in Bi₂Se₃ by over half.", "The gradients are those of the magnetic state, whose order, uneven filling of the orbitals or slight distortion can give a site a gradient or an asymmetry that the structure's symmetry forbids. Where it makes a site's atoms differ, the largest is given. An NQR line leaves out the hyperfine field of that order, which would split it.", "Our tests had no ²H, and no ¹⁴N in a molecule. Where water or a CH₃, NH₃ or NH₄ group turns, a measured coupling is an average, and can be far smaller.", "The remaining notes are on the crystal's structure and ground state.", "r²SCAN puts Eu's filled 4f levels too high, which narrows the gap of a compound of divalent Eu or closes it, and its volume can be 5% too small. It also binds trivalent Eu too weakly, by about 0.6 eV for each Eu atom beyond its usual error, in our test against measurement.", "Beside the open 4f shell of trivalent Ce, Eu or Yb, the gap in r²SCAN+rVV10 usually opens at the 4f levels, and was 4 to 8 times too narrow in our tests on five oxides.", "r²SCAN+rVV10 can choose the wrong magnetic order, or give one to a crystal that really has none."], "caution": "Some of these results are doubtful; see the notes after them.", "structure": {"cell": {"a": 8.365, "b": 8.031, "c": 8.739, "alpha": 107.49, "beta": 113.25, "gamma": 89.42}, "sites": [["N", "2i", 0.0919, 0.3637, 0.2843], ["H", "2i", 0.0729, 0.1777, 0.8806], ["H", "2i", 0.1059, 0.6178, 0.6286], ["H", "2i", 0.2828, 0.3459, 0.1882], ["H", "2i", 0.3315, 0.7947, 0.9279], ["H", "2i", 0.3792, 0.8031, 0.5426], ["H", "2i", 0.3658, 0.6012, 0.4648], ["Eu", "2i", 0.3425, 0.2358, 0.6173], ["C", "2i", 0.0265, 0.2196, -0.0161], ["C", "2i", 0.0504, 0.9192, 0.5068], ["C", "2i", 0.0774, 0.6665, 0.7434], ["C", "2i", 0.147, 0.8231, 0.0474], ["C", "2i", 0.1444, 0.3133, 0.1511], ["C", "2i", 0.1984, 0.7622, 0.909], ["C", "2i", 0.2744, 0.9374, 0.2242], ["C", "2i", 0.459, 0.4376, 0.0307], ["O", "2i", 0.0396, 0.229, 0.5699], ["O", "2i", 0.2128, 0.0438, 0.3184], ["O", "2i", 0.2133, 0.9499, 0.5938], ["O", "2i", 0.2118, 0.4359, 0.4468], ["O", "2i", 0.3578, 0.3064, 0.9135], ["O", "2i", 0.4348, 0.9231, 0.2665], ["O", "2i", 0.4328, 0.711, 0.4848], ["O", "2i", 0.5023, 0.4781, 0.1937]], "relaxed_in": "r²SCAN+rVV10", "starting_structure": "a measured one from the Crystallography Open Database"}, "values": {"sites": {"N": {"Vzz_1e21_V_per_m2": 4.72, "asymmetry": 0.18, "Vzz_axis": "towards a neighbouring O", "isotope": "14N", "quadrupole_coupling_size_MHz": 2.33, "highest_NQR_line_MHz": 1.85}, "H1": {"Vzz_1e21_V_per_m2": 2.83, "asymmetry": 0.04, "isotope": "2H", "quadrupole_coupling_size_MHz": 0.196, "highest_NQR_line_MHz": 0.149}, "H2": {"Vzz_1e21_V_per_m2": 2.68, "asymmetry": 0.1, "isotope": "2H", "quadrupole_coupling_size_MHz": 0.186, "highest_NQR_line_MHz": 0.144}, "H3": {"Vzz_1e21_V_per_m2": 2.61, "asymmetry": 0.09, "isotope": "2H", "quadrupole_coupling_size_MHz": 0.18, "highest_NQR_line_MHz": 0.139}, "H4": {"Vzz_1e21_V_per_m2": 2.83, "asymmetry": 0.04, "isotope": "2H", "quadrupole_coupling_size_MHz": 0.196, "highest_NQR_line_MHz": 0.149}, "H5": {"Vzz_1e21_V_per_m2": 3.68, "asymmetry": 0.13, "isotope": "2H", "quadrupole_coupling_size_MHz": 0.254, "highest_NQR_line_MHz": 0.199}, "H6": {"Vzz_1e21_V_per_m2": 3.44, "asymmetry": 0.13, "isotope": "2H", "quadrupole_coupling_size_MHz": 0.238, "highest_NQR_line_MHz": 0.186}, "Eu": {"Vzz_1e21_V_per_m2": null}, "C1": {"Vzz_1e21_V_per_m2": 3.35, "asymmetry": 0.21}, "C2": {"Vzz_1e21_V_per_m2": 3.79, "asymmetry": 0.27}, "C3": {"Vzz_1e21_V_per_m2": -3.45, "asymmetry": 0.34}, "C4": {"Vzz_1e21_V_per_m2": 3.0, "asymmetry": 0.28}, "C5": {"Vzz_1e21_V_per_m2": -3.43, "asymmetry": 0.32}, "C6": {"Vzz_1e21_V_per_m2": 3.21, "asymmetry": 0.16}, "C7": {"Vzz_1e21_V_per_m2": 3.64, "asymmetry": 0.32}, "C8": {"Vzz_1e21_V_per_m2": 3.75, "asymmetry": 0.26}, "O1": {"Vzz_1e21_V_per_m2": -12.0, "asymmetry": 0.49, "isotope": "17O", "quadrupole_coupling_size_MHz": 7.45, "highest_NQR_line_MHz": 2.14}, "O2": {"Vzz_1e21_V_per_m2": -11.9, "asymmetry": 0.64, "isotope": "17O", "quadrupole_coupling_size_MHz": 7.36, "highest_NQR_line_MHz": 2.07}, "O3": {"Vzz_1e21_V_per_m2": -11.7, "asymmetry": 0.56, "isotope": "17O", "quadrupole_coupling_size_MHz": 7.25, "highest_NQR_line_MHz": 2.06}, "O4": {"Vzz_1e21_V_per_m2": 25.9, "asymmetry": 0.4, "isotope": "17O", "quadrupole_coupling_size_MHz": 16.0, "highest_NQR_line_MHz": 4.67}, "O5": {"Vzz_1e21_V_per_m2": -11.8, "asymmetry": 0.45, "isotope": "17O", "quadrupole_coupling_size_MHz": 7.28, "highest_NQR_line_MHz": 2.1}, "O6": {"Vzz_1e21_V_per_m2": -12.6, "asymmetry": 0.66, "isotope": "17O", "quadrupole_coupling_size_MHz": 7.79, "highest_NQR_line_MHz": 2.18}, "O7": {"Vzz_1e21_V_per_m2": -14.2, "asymmetry": 0.69, "isotope": "17O", "quadrupole_coupling_size_MHz": 8.78, "highest_NQR_line_MHz": 2.45}, "O8": {"Vzz_1e21_V_per_m2": -12.5, "asymmetry": 0.51, "isotope": "17O", "quadrupole_coupling_size_MHz": 7.76, "highest_NQR_line_MHz": 2.22}}}, "ground_state": {"method": "r²SCAN+rVV10", "program": "dft", "energy_above_hull_meV_per_atom": 221, "magnetic_order": "ferromagnetic", "kind_of_order_is_decided_in_this_method": false}, "notes_on_the_results": {"notes": ["In 10²¹ V/m², Vzz comes out as +5.54 (asymmetry 0.81) at Eu. That isn't given as a value, since the f shell isn't half full, and this calculation can't be relied on for which of its orbitals are filled.", "By Löwdin's projections, N's p orbital along the axis of Vzz holds 1.02 electrons, and the two across it 1.27 each on average. These counts move charge from anions to cations, so they compare only between sites with like neighbours, and to about 0.03 electron. In our tests such counts followed large changes of a gradient, but not always those of about 10%.", "Where the asymmetry is near 1, Vzz's sign and axis say little.", "The remaining notes are on the crystal's structure and ground state.", "Its volume ends 5% smaller than in the measured structure from which it began.", "Its Eu has a moment of about 6 μB, which marks it as trivalent, or nearly so. The real trivalent ion has no moment in its ground state, since its orbital moment, which is left out here, cancels its spin. r²SCAN+rVV10 also puts its one empty majority-spin 4f level at or just above the Fermi level, which closes any real gap or makes it far too narrow.", "The magnetic order is undecided, since the lowest states are too close to rank with confidence."]}, "run_times": {"this_property": ["r²SCAN+rVV10 single point with electric field gradients (48 atoms, 80 k-points, spin-polarised): 3.0 min on 16 vCPUs (AMD EPYC).", "r²SCAN+rVV10 single point (48 atoms, 80 k-points, spin-polarised): 3.1 min on 16 vCPUs (AMD EPYC).", "Together these used 98 vCPU-minutes."]}}